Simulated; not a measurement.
{"formula": "Zn3Ga2Se6", "space_group": "R3", "property": "spin–orbit splittings at the band edges", "method": {"name": "r²SCAN with spin–orbit coupling", "program": "dft", "known_error": "In our tests on 11 semiconductors with no atom heavier than tellurium, r²SCAN's split-off energies were typically 5% under the measured ones (in Carrier and Wei, arXiv:cond-mat/0403409), while its gaps are usually too narrow, and its spin splittings have had only one test against measurement (Sakano et al., arXiv:1205.3005)."}, "notes": ["The bands, and so the gap, were made self-consistent with spin–orbit coupling, with no atom moved.", "Coordinates of k are in the reciprocal axes of the conventional cell.", "The remaining notes are on the crystal's structure and ground state.", "The gap in r²SCAN is typically 20 to 30% too narrow, by our tests."], "values": {"r²SCAN_gap_without_the_coupling_eV": 1.73, "r²SCAN_gap_with_the_coupling_eV": 1.64, "valence_top_at": "near k = (0.04, −0.03, 0.01)", "conduction_bottom_at": "Γ", "valence_spin_splitting_meV": 13, "valence_spin_splitting_coefficient_α_eV_Å": 0.23, "conduction_spin_splitting_meV": 0, "conduction_spin_splitting_coefficient_α_eV_Å": "under 0.05"}, "structure": {"cell": {"a": 6.867, "c": 19.353}, "sites": [["Zn", "9b", 0.0062, 0.315, 0], ["Ga", "3a", 0, 0, 0.1646], ["Ga", "3a", 0, 0, 0.5009], ["Se", "3a", 0, 0, 0.2908], ["Se", "3a", 0, 0, 0.6273], ["Se", "3a", 0, 0, 0.9475], ["Se", "9b", 0.0045, 0.3365, 0.4604]], "relaxed_in": "r²SCAN", "starting_structure": "a calculated one, made by putting other elements into a structure from the Materials Project or the Crystallography Open Database and relaxing it with the learned potential PET-OMat"}, "ground_state": {"method": "r²SCAN", "program": "dft", "energy_above_hull_meV_per_atom": 23, "magnetic_order": "none"}, "notes_on_the_results": {"notes": ["Without the coupling, neither edge is a threefold level that lies clear of the other bands, so no split-off energy is given.", "Spins at the valence edge: the band's two branches lie 13 meV apart. The edge lies 0.039 Å⁻¹ from Γ, where time reversal makes them meet, and 3.6 meV higher than the band there. Near Γ they part by 2αk, with a linear coefficient α of 0.23 eV Å across [0 0 1] and next to nothing along it. The spins circle round the point at right angles to k, in Rashba's pattern. Their component along any one axis makes up at most 50% of their squared length, with each direction of k weighted by its splitting squared. Rashba's pattern makes up 94% of the spins' squared length, with the same weights.", "Spins at the conduction edge: the band's two branches lie within 1 meV of each other. Near Γ they have no splitting that is linear in k, or one with a coefficient under 0.05 eV Å. The fit gives about 0.034, which is too small to be resolved here."]}, "run_times": {"this_property": ["r²SCAN+SOC single point with band energies (11 atoms, 50 k-points, with a search for the band edges over many further k-points): 50 s on 16 vCPUs (AMD EPYC)."]}}